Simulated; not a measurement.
{"formula": "LaYNBr3", "space_group": "C2/m", "property": "electric field gradients and quadrupole couplings", "method": {"name": "r²SCAN+rVV10", "program": "dft", "known_error": "In our tests on 74 crystals, 83 quadrupole couplings of various elements lay typically 10% from the measured ones, and within 25% four times in five, though small ones can be far off."}, "notes": ["The gradients are for atoms at rest. Vzz is the tensor's principal value of largest size. A coupling is the size of eQVzz/h, for the isotope's tabulated quadrupole moment Q (Stone, IAEA, INDC(NDS)-0833, 2021). A site's number counts its element's sites in the structure's order.", "The remaining notes are on the crystal's structure and ground state.", "The gap of a halide in r²SCAN+rVV10 is typically 25 to 35% too narrow, by our tests."], "caution": "Some of these results are doubtful; see the notes after them.", "values": {"sites": {"La": {"Vzz_1e21_V_per_m2": 10.2, "asymmetry": 0.91, "isotope": "139La", "quadrupole_coupling_size_MHz": 50.8, "highest_NQR_line_MHz": 9.9}, "Y": {"Vzz_1e21_V_per_m2": 10.6, "asymmetry": 0.41}, "N": {"Vzz_1e21_V_per_m2": 1.55, "asymmetry": 0.14, "isotope": "14N", "quadrupole_coupling_size_MHz": 0.764, "highest_NQR_line_MHz": 0.6}, "Br1": {"Vzz_1e21_V_per_m2": 7.45, "asymmetry": 0.58, "Vzz_axis": "at 46° to its shortest bond (to Y)", "isotope": "79Br", "quadrupole_coupling_size_MHz": 55.6, "highest_NQR_line_MHz": 29.3}, "Br2": {"Vzz_1e21_V_per_m2": 8.09, "asymmetry": 0.57, "Vzz_axis": "at 49° to its shortest bond (to Y)", "isotope": "79Br", "quadrupole_coupling_size_MHz": 60.4, "highest_NQR_line_MHz": 31.8}, "Br3": {"Vzz_1e21_V_per_m2": 2.86, "asymmetry": 0.85, "Vzz_axis": "at 32° to its shortest bond (to La)", "isotope": "79Br", "quadrupole_coupling_size_MHz": 21.3, "highest_NQR_line_MHz": 11.9}}}, "structure": {"cell": {"a": 16.925, "b": 3.999, "c": 11.217, "beta": 119.67}, "sites": [["La", "4i", 0.1331, 0, 0.2874], ["Y", "4i", 0.4181, 0, 0.0424], ["N", "4i", 0.4303, 0, 0.8517], ["Br", "4i", 0.0585, 0, 0.7534], ["Br", "4i", 0.2222, 0, 0.1101], ["Br", "4i", 0.3429, 0, 0.4828]], "relaxed_in": "r²SCAN+rVV10", "starting_structure": "a calculated one from the Open Quantum Materials Database"}, "ground_state": {"method": "r²SCAN+rVV10", "program": "dft", "energy_above_hull_meV_per_atom": 42, "magnetic_order": "none"}, "notes_on_the_results": {"notes": ["By Löwdin's projections, Br1's p orbital along the axis of Vzz holds 1.76 electrons, and the two across it 1.80 each on average; Br2's p orbital along the axis of Vzz holds 1.76 electrons, and the two across it 1.81 each on average; Br3's p orbital along the axis of Vzz holds 1.77 electrons, and the two across it 1.82 each on average. These counts move charge from anions to cations, so they compare only between sites with like neighbours, and to about 0.03 electron. In our tests an imbalance of under 0.2 electron followed the gradient poorly.", "Where the asymmetry is near 1, Vzz's sign and axis say little."]}, "run_times": {"this_property": ["r²SCAN+rVV10 single point with electric field gradients (12 atoms, 120 k-points): 15 s on 16 vCPUs (Intel Xeon).", "r²SCAN+rVV10 single point (12 atoms, 120 k-points): 25 s on 16 vCPUs (Intel Xeon).", "Together these used 11 vCPU-minutes."]}}